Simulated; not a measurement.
{"formula": "Mg3Ag2Sn", "space_group": "P4/mmm", "property": "plasma frequency and Fermi velocity", "method": {"name": "r²SCAN", "program": "The DFT code and BoltzTraP2 26.3.1", "known_error": "In our tests on 28 metals, its plasma frequencies missed the measured ones by 13% in the median and were mostly too high, most of all in the magnets Fe and FeSn, at 1.7 and 2.6 times the measured."}, "notes": ["BoltzTraP2 interpolated the bands from 2730 irreducible k-points. The sums over the Fermi surface are at 300 K, without spin–orbit coupling. The plasma frequency is Drude's, unscreened. All electrons are taken to have one mean free path λ, which isn't calculated. Correlations that make electrons heavier are left out."], "structure": {"cell": {"a": 3.283, "c": 11.079}, "sites": [["Mg", "1a", 0, 0, 0], ["Mg", "2g", 0, 0, 0.3012], ["Ag", "2h", 0.5, 0.5, 0.1479], ["Sn", "1d", 0.5, 0.5, 0.5]], "relaxed_in": "r²SCAN", "starting_structure": "a calculated one from the Alexandria database"}, "values": {"plasma_frequency_eV": 7.52, "rms_fermi_velocity_1e5_m_per_s": 12.0, "resistivity_times_mean_free_path_1e-16_ohm_m2": 11.0, "lowest_plasma_frequency_eV": 6.41, "highest_plasma_frequency_eV": 8.01, "resistivity_times_mean_free_path_along_best_axis_1e-16_ohm_m2": 10.0, "resistivity_times_mean_free_path_along_worst_axis_1e-16_ohm_m2": 13.7}, "ground_state": {"method": "r²SCAN", "program": "dft", "energy_above_hull_meV_per_atom": 55, "magnetic_order": "none"}, "notes_on_the_results": {"notes": ["The plasma frequency is 8.01 eV in the ab plane and 6.41 along c, with a root mean square of 7.52. On their own k-mesh, these sums have 0.30 states per eV and atom at the Fermi level.", "The resistivity times λ is 10.0 × 10⁻¹⁶ Ω m² in the ab plane and 13.7 along c, with a harmonic mean of 11.0."]}, "run_times": {"this_property": ["r²SCAN single point with band energies, 2 runs (6 atoms, 392 k-points): 9 s (bands at 72 k-points) and 19 s (bands at 168 k-points) on 4 vCPUs (AMD EPYC).", "r²SCAN single point with band energies, 8 runs (6 atoms, 392 k-points): from 8 s (bands at 320 k-points) to 15 s (bands at 1,365 k-points) on 16 vCPUs (AMD EPYC), summing to 87 s.", "BoltzTraP2, band interpolation and Boltzmann transport, 5 runs (6 atoms, 5 bands): from 10 s (424 irreducible k-points) to 77 s (2,730 irreducible k-points) on 4 vCPUs (AMD EPYC), summing to 2.1 min.", "Together these used 34 vCPU-minutes."]}}